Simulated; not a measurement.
{"formula": "SrCo(AsO4)(OH)", "space_group": "P2_12_12_1", "property": "refractive index and optical absorption", "method": {"name": "r²SCAN+U by independent particles, moved to HSE06's gap, without excitons, local fields, phonons or spin–orbit coupling", "program": "dft", "known_error": "We have no test on magnets, and in our tests on 54 other crystals with direct gaps over 1.2 eV, it missed the refractive index measured below the gap by 3% on average."}, "notes": ["In a magnet one shift for all transitions is crude, and those within an ion's own shell, which colour many such crystals, are missing.", "The onsets share the error of HSE06's gap. In our tests on 44 magnetic insulators of 3d metals, HSE06 missed the measured gap, mostly an edge of absorption, by 0.7 eV on average, and was usually too wide.", "The remaining notes are on the crystal's structure and ground state.", "In our tests on oxides, the gap in r²SCAN with a U missed measured ones by 0.5 eV on average, and was about as often too wide as too narrow.", "r²SCAN+U can choose the wrong magnetic order, or give one to a crystal that really has none."], "structure": {"cell": {"a": 6.054, "b": 7.617, "c": 9.223}, "sites": [["Sr", "4a", 0.0264, 0.1358, 0.1675], ["Co", "4a", 0.2434, 0.2582, 0.5062], ["H", "4a", 0.0102, 0.9946, 0.4889], ["As", "4a", 0.0131, 0.6168, 0.6867], ["O", "4a", 0.0033, 0.104, 0.4344], ["O", "4a", 0.0088, 0.9408, 0.9284], ["O", "4a", 0.0673, 0.7876, 0.5751], ["O", "4a", 0.2293, 0.1414, 0.7224], ["O", "4a", 0.2377, 0.6053, 0.797]], "relaxed_in": "r²SCAN+U (U = 2.3 eV on Co)", "starting_structure": "a calculated one from the Materials Project"}, "values": {"refractive_index_at_long_wavelengths": 1.79, "electronic_permittivity": 3.2, "refractive_index_at_589_nm": 1.82, "refractive_index_at_589_nm_by_polarisation": {"along a": 1.82, "along b": 1.81, "along c": 1.82}, "birefringence_at_long_wavelengths": 0.013, "birefringence_at_589_nm": 0.014, "abbe_number": 44, "onset_of_direct_absorption_at_1_per_μm_eV": 4.54, "onset_above_band_gap_eV": 0.43, "onset_of_direct_absorption_at_10_per_μm_eV": 5.6, "direct_absorption_at_589_nm_per_μm": 0, "efficiency_of_an_ideal_solar_cell_0.5_μm_thick_by_direct_absorption_percent": 0.0}, "ground_state": {"method": "r²SCAN+U", "program": "dft", "energy_above_hull_meV_per_atom": 0, "magnetic_order": "antiferromagnetic"}, "notes_on_the_results": {"notes": ["Every transition is moved up by 0.98 eV, which makes the least direct gap 4.13 eV, as in HSE06. That is also its band gap, to within 0.02 eV.", "The transition across r²SCAN+U's least direct gap, at Γ, is forbidden or nearly so: its Kane energy 2|p|²/m is under 0.01 eV. The first transition at that point whose mean Kane energy is 1 eV or more lies 1.63 eV higher.", "Direct absorption that is under 1 per μm, but can still matter in a thick piece, begins at the least direct gap of 4.13 eV.", "Some polarisation reaches 1 per μm at 4.53 eV, and at 4.86 eV all of them do, a spread of 0.33 eV. By axis, it is first reached at 4.53 eV along a, 4.55 eV along b and 4.86 eV along c. In between, the strongest absorption falls back to 0.93 per μm, at 4.83 eV.", "Up to 11 eV, the mean ε₂, smoothed by 0.1 eV, has peaks of 0.34 at 5.0 eV and 2.2 at 8.1 eV."]}, "run_times": {"this_property": ["HSE06 single point with band energies (36 atoms, 18 k-points, bands at 7 k-points, spin-polarised): 3.2 min on 16 vCPUs (AMD EPYC).", "r²SCAN+U single point with independent-particle optics (36 atoms, 96 k-points, 48-point k-mesh for the optics, 283 bands, k·p interpolation between the k-points, spin-polarised): 3.2 min on 16 vCPUs (AMD EPYC).", "r²SCAN+U single point with independent-particle optics (36 atoms, 96 k-points, 1 k-point for the optics, 94 empty bands, spin-polarised): 5.0 min on 16 vCPUs (AMD EPYC).", "Together these used 3.1 vCPU-hours."]}}